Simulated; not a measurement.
{"material": "amorphous Hf₅₅Zr₂₆Ti₁₉ oxide", "nominal_atomic_percent": {"Hf": 18.33, "O": 66.67, "Ti": 6.33, "Zr": 8.67}, "how_its_cells_were_made": "The learned potential PET-MAD-S 1.6 cooled 6 melts of about 100 atoms (starting temperature 4200 to 4500 K) at 92 to 300 K/ps, with its pressure corrected to DFT's, to 45% of their starting temperature, and then to 300 K in a few ps. VASP, in r²SCAN+rVV10 without spin, then relaxed each glass's atoms and volume at 0 K. Springs kept the hot anions from pairing. So fast a quench leaves more disorder than a real glass has, and the composition may really crystallise or unmix.", "cell": "Number 5 of 6. One cell's values scatter about the glass's.", "atoms_in_the_cell": {"Hf": 18, "O": 66, "Ti": 7, "Zr": 8}, "structure": {"method": "A learned potential's quench, last relaxed in r²SCAN+rVV10 by our DFT code.", "cubic_cell_side_angstrom": 10.655, "positions_angstrom": {"Hf": [[2.67, 1.68, 2.76], [7.18, 7.0, 5.53], [4.65, 7.32, 3.42], [3.6, 6.65, 6.55], [4.36, 4.11, 4.06], [10.06, 0.99, 4.63], [7.33, 7.47, 1.61], [6.7, 5.24, 8.61], [0.49, 4.02, 1.68], [9.49, 0.22, 8.34], [10.06, 6.31, 3.79], [1.93, 9.01, 3.78], [7.21, 10.16, 10.48], [3.53, 3.8, 8.23], [5.87, 9.7, 7.31], [2.91, 0.93, 6.0], [1.7, 7.37, 0.83], [9.3, 3.87, 6.31]], "O": [[6.11, 3.29, 4.5], [0.53, 6.03, 2.03], [9.37, 9.7, 10.35], [9.84, 4.19, 3.27], [5.27, 6.1, 5.17], [9.88, 10.63, 6.35], [4.7, 5.5, 2.57], [0.85, 4.07, 10.34], [3.98, 3.17, 2.17], [0.13, 2.61, 5.71], [4.82, 0.33, 6.05], [4.25, 8.33, 7.57], [3.1, 4.88, 5.49], [9.2, 2.26, 7.71], [3.37, 10.37, 3.27], [7.92, 1.14, 9.51], [7.73, 3.62, 9.5], [1.47, 1.05, 4.33], [1.7, 7.47, 7.14], [1.94, 9.77, 5.98], [5.24, 8.56, 1.82], [2.32, 5.35, 8.08], [3.46, 7.91, 4.91], [8.43, 2.39, 4.8], [10.59, 9.64, 4.17], [8.05, 10.56, 4.46], [9.86, 7.17, 7.42], [1.83, 3.74, 3.43], [6.71, 7.44, 3.52], [2.56, 8.53, 10.09], [7.65, 9.56, 1.82], [2.47, 2.74, 6.89], [0.35, 9.46, 8.22], [1.0, 9.23, 1.7], [3.59, 3.18, 10.14], [3.09, 0.46, 8.28], [5.31, 2.49, 8.44], [7.74, 5.48, 2.06], [7.05, 0.86, 6.94], [7.93, 9.43, 8.26], [6.43, 8.76, 5.74], [2.83, 7.66, 2.48], [0.22, 6.96, 9.81], [5.78, 0.7, 0.7], [0.86, 7.41, 4.56], [2.92, 5.71, 0.53], [10.12, 4.64, 8.03], [6.9, 3.11, 1.8], [4.83, 5.3, 7.8], [5.51, 10.25, 9.24], [8.98, 7.86, 4.95], [1.01, 1.94, 1.65], [3.33, 0.64, 0.99], [5.77, 4.98, 10.57], [7.3, 6.83, 7.62], [3.67, 2.25, 4.58], [8.19, 5.99, 10.04], [8.33, 5.29, 4.94], [5.76, 0.54, 3.29], [9.18, 7.67, 2.42], [7.32, 3.93, 7.12], [7.06, 8.15, 10.35], [0.03, 1.27, 9.73], [9.62, 0.47, 2.51], [0.27, 5.09, 5.55], [9.32, 3.52, 0.83]], "Ti": [[4.19, 4.54, 0.85], [8.81, 9.41, 3.3], [7.53, 4.27, 0.62], [4.86, 10.35, 2.01], [1.51, 3.81, 5.24], [7.16, 2.25, 8.15], [0.62, 6.15, 8.23]], "Zr": [[4.29, 1.12, 9.92], [6.5, 1.21, 4.94], [2.4, 9.17, 8.28], [0.07, 0.16, 0.91], [9.94, 3.19, 9.56], [7.82, 3.86, 3.43], [0.02, 8.65, 6.16], [8.82, 7.71, 9.17]]}}, "density": {"method": "The volume that VASP's r²SCAN+rVV10 gave after the learned potential's quench.", "known_error": "It was 4% from the measured density (root mean square) in 45 oxide glasses and dense films.", "g_per_cm3": 7.32}, "thermal_conductivity": {"method": "Calculated by the harmonic theory of Allen and Feldman, in r²SCAN+rVV10 without spin, by our plane-wave PAW DFT code. That relaxed the cell's atoms again at its volume, to 0.003 eV/Å, and found its force constants by perturbation theory, at 500 eV and Γ. They were interpolated to 4×4×4 wavevectors, with the long-ranged forces of the Born charges. A mode's diffusivity sums its couplings to the others by the heat flux, and we gave that sum's delta function a Gaussian's standard deviation of 1.2 meV, which is four spacings of the lower half of the modes. The modes have Bose–Einstein statistics, and the structure is frozen at every temperature. Anharmonicity, the long free paths of sound waves, any electrons' heat and a film's interfaces are left out.", "known_error": "It usually reads low, and it failed its check on films. For about 55 bulk oxide glasses at room temperature, it gave a median 0.8 of the measured value, and 0.65 to 1.1 for eight in ten. About a quarter of those were measured as diffusivities, which we multiplied by our own heat capacities. For 19 oxide and nitride films the median was 0.8 too, but that range was 0.5 to 1.6, and it predicted the changes between one laboratory's films no better than assuming none. In–Zn and In–Ga–Zn oxides read 0.45 to 0.75, and no oxide of Hf or Zr could be checked. Other temperatures are nearly unchecked, and the cold values can be much lower still, as Si₃N₄'s was at 100 K.", "cautions": ["Some of these results are doubtful; see the notes after them."], "at_300_k_w_per_m_k": 0.886, "along_x_y_and_z_at_300_k_w_per_m_k": [0.875, 0.87, 0.913], "by_temperature_w_per_m_k": {"100 K": 0.421, "150 K": 0.591, "200 K": 0.722, "250 K": 0.817, "300 K": 0.886, "400 K": 0.973, "500 K": 1.02, "600 K": 1.05}, "notes_on_the_results": {"cautions": ["In this cell, some interpolated modes away from Γ are imaginary, and are left out."]}}, "dielectric_response": {"method": "Perturbation theory in r²SCAN+rVV10 by our DFT code, on a shifted 2×2×2 mesh, with the ions' part from the harmonic modes at Γ. One soft mode can dominate that part in a cell.", "known_error": "These weren't themselves checked against measurements. In 356 oxide cells both constants were a median 2% above those of a method in VASP, whose static constant erred by about 25% against measured oxides. That one was 1.6 to 1.8 times too high for five of nine films with much La or Zr, and only 0.4 to 0.6 of the four highest measured constants, those of Nb₂O₅, SrTa₂O₆, LaLuO₃ and a bismuth borate.", "electronic_dielectric_constant": 4.67, "static_dielectric_constant": 21.8, "mean_born_charges_e": {"Hf": 5.14, "O": -2.54, "Ti": 4.81, "Zr": 5.14}}, "notes_on_the_results": {"remarks": ["1 of the 6 melts showed Bragg peaks at first, and ended amorphous only when cooled again, faster."]}, "run_times": ["r²SCAN+rVV10 relaxation, perturbation theory with a field and Allen–Feldman sums in our DFT code (99 atoms): 620 s on 16 vCPUs (AMD EPYC)."]}